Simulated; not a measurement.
{"formula": "Zr3Ga2", "space_group": "P4/mbm", "property": "orbital make-up of the electronic states", "method": {"name": "r²SCAN, with Löwdin's projections of the states", "program": "our DFT code", "known_error": "In our tests on 61 crystals, our DFT code and VASP agreed within 0.05 eV on a centre and 1 point on a share nine times in ten, but another choice of orbitals often changes a share by 10 to 60% of itself, and typically moves a centre by 0.1 eV, or by 0.3 for an early metal's d and 0.7 for a metal's p."}, "notes": ["Our DFT code projects the states on free atoms' orbitals, made orthogonal by Löwdin's method, and our own script averages over energy, so counts and shares are approximate.", "A shell's centre is the mean energy of the middle 80% of its filled states, over all its element's atoms, and its marks are the means around their 10% and 90% points. Its count includes its share of the bonds, so a formally empty shell has one too.", "Energies are from the Fermi level, and states are counted down to −17 eV. A shell may have gaps between its marks, so its centre is a mean and needn't be a level. Weight in a distant band can pull a mark far out, and the centre too.", "Densities of states are of both spins, and are converged to about 5%, except beside narrow peaks and in dips. Those at the Fermi level are averaged over about 0.1 eV, so beside a steep edge they take in its tail.", "The rest of the states lies in shells that aren't named, such as most elements' outer s, or in no orbital, as between the atoms. Most metals' empty p shells aren't projected on, so their neighbours' counts and shares take in part of that weight.", "The remaining notes are on the crystal's structure and ground state.", "r²SCAN can give a metal moments that are too large, or that the real one lacks, and can choose the wrong order."], "values": {"filled_shells": {"Zr 4d": {"electrons_per_atom": 3.0, "centre_eV": -1.25, "lower_mark_eV": -4.3, "upper_mark_eV": -0.2}, "Ga 4s": {"electrons_per_atom": 1.1, "centre_eV": -6.42, "lower_mark_eV": -8.1, "upper_mark_eV": -3.6}, "Ga 4p": {"electrons_per_atom": 2.4, "centre_eV": -1.97, "lower_mark_eV": -5.1, "upper_mark_eV": -0.6}}, "states_at_the_fermi_level_per_eV_per_atom": 0.66, "mean_states_per_eV_per_atom_in_ranges_from_the_fermi_level": {"−1.5 to 0 eV": 1.14, "−0.3 to 0 eV": 1.04, "0 to 0.3 eV": 0.58, "0 to 1.5 eV": 0.51}, "shares_at_the_fermi_level_percent": {"Zr 4d": 80, "Ga 4p": 12, "the rest": 8}, "states_at_the_fermi_level_per_eV_per_atom_of_its_element": {"Zr 4d": 0.88, "Ga 4s": 0.006, "Ga 4p": 0.2}}, "structure": {"cell": {"a": 7.326, "c": 3.725}, "sites": [["Zr", "2a", 0, 0, 0], ["Zr", "4h", 0.1768, 0.6768, 0.5], ["Ga", "4g", 0.3779, 0.8779, 0]], "relaxed_in": "r²SCAN", "starting_structure": "a measured one from the Crystallography Open Database"}, "ground_state": {"method": "r²SCAN", "program": "our DFT code", "energy_above_hull_meV_per_atom": 0, "magnetic_order": "antiferromagnetic"}, "notes_on_the_results": {"notes": ["Within 1.5 eV of the Fermi level the density of states, per eV and atom and averaged over about 0.1 eV, is highest (1.43) at −0.65 eV. It stays above half of that from −1.73 to −0.03 eV. Within 1.5 eV of the Fermi level it is lowest (0.32) at +1.25 eV."]}, "run_times": {"this_property": ["Our DFT code, r²SCAN single point with density of states (20 atoms, 5×5×5 k-mesh, 9×9×9 k-mesh for the density of states, spin-polarised): 43 s on 16 vCPUs (AMD EPYC)."]}}